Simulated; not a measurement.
{"formula": "Sr3LaBiCu2HgO10", "space_group": "P1", "property": "Bader charges", "method": {"name": "r²SCAN+U (U = 3 eV on Cu), with Bader's analysis of the density", "program": "our DFT code", "known_error": "In our tests on over 100 crystals, our DFT code's and VASP's mean charges of an element differed by 0.01 e in the median, and by about 0.3 e at most, in perchlorates, where our DFT code's match a calculation with all the electrons."}, "notes": ["Sites are numbered by element in the order of the structure's list, and are given only where an element's atoms differ by 0.05 e or more.", "A Bader charge is not an oxidation state: in a salt it's usually smaller, and in an alloy it also counts how the atoms share the space.", "Our own script averages the atoms' charges, and gives any maximum of the density on a bond between two like atoms of a non-metal or metalloid to those atoms.", "Electrons between the atoms, as in an electride, count as an atom's unless the density has a maximum there.", "The values leave out spin–orbit coupling.", "The remaining notes are on the crystal's structure and ground state.", "r²SCAN+U can choose the wrong magnetic order, or give one to a crystal that really has none."], "caution": "The crystal's structure or ground state is in some doubt; see the notes after the results.", "values": {"mean_charges_e": {"Sr": 1.61, "La": 2.14, "Bi": 2.26, "Cu": 1.18, "Hg": 0.81, "O": -1.24}, "charges_of_unlike_sites_e": {"O1": -1.21, "O2": -1.21, "O3": -1.22, "O4": -1.21, "O5": -1.29, "O6": -1.26, "O7": -1.24, "O8": -1.23, "O9": -1.26, "O10": -1.27}, "mean_basin_volumes_Å3": {"Sr": 16.3, "La": 17.7, "Bi": 15.4, "Cu": 8.4, "Hg": 23.2, "O": 13.3}}, "structure": {"cell": {"a": 3.73, "b": 7.691, "c": 9.685, "alpha": 66.66, "beta": 89.94, "gamma": 89.96}, "sites": [["Sr", "1a", 0, 0, 0], ["Sr", "1a", 0.0001, 0.187, 0.6016], ["Sr", "1a", 1.0001, 0.703, 0.5966], ["La", "1a", 0.9986, 0.492, -0.002], ["Bi", "1a", 0.5308, 0.5943, 0.3031], ["Cu", "1a", 0.4994, 0.3476, 0.7916], ["Cu", "1a", 0.4994, 0.8446, 0.805], ["Hg", "1a", 0.4992, 0.0976, 0.3044], ["O", "1a", 0.4961, 0.2261, 0.0789], ["O", "1a", 0.4942, 0.7006, 0.0711], ["O", "1a", 0.4978, 0.9743, 0.5287], ["O", "1a", 0.4951, 0.4788, 0.5345], ["O", "1a", 0.4999, 0.0942, 0.8007], ["O", "1a", 0.4996, 0.589, 0.8132], ["O", "1a", 0.9805, 0.4127, 0.2983], ["O", "1a", 0.9826, 0.7771, 0.2988], ["O", "1a", 0.9993, 0.8308, 0.8129], ["O", "1a", 0.9994, 0.3489, 0.8072]], "relaxed_in": "r²SCAN+U (U = 3 eV on Cu)", "starting_structure": "a calculated one from the Materials Project"}, "ground_state": {"method": "r²SCAN+U", "program": "our DFT code", "energy_above_hull_meV_per_atom": 14, "magnetic_order": "antiferromagnetic"}, "notes_on_the_results": {"notes": ["The remaining notes are on the crystal's structure and ground state.", "Learned potentials relaxed some other structures of this formula and put them higher, and DFT didn't calculate them, so one may still be lower.", "The crystal comes out as a metal with its U, which suits insulators: a U favours moments, and an order of charges or orbitals that would open a gap can be missed."]}, "run_times": {"this_property": ["Our DFT code, r²SCAN+U single point with Bader charges (36 atoms, 240 k-points, spin-polarised): 5.7 min on 32 vCPUs (Intel Xeon)."]}}